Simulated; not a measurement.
{"defect": "one of the stack's own Si–Si bonds", "passivant": "S", "place": "1.2 Å into the Si from interface 1, Si(001) under nitrided SiO₂", "stack": "nitrided SiO₂ on Si(001)", "series": ["the passivants of one bond (at Si128–Si129, one of the stack's own Si–Si bonds) in a stack of nitrided SiO₂ on Si(001), by the passivant"], "model": "The clean cell has 262 atoms and is 12.2 × 12.2 Å in the plane. It repeats 18 Å of Si and 12 Å of amorphous SiO₂, with no vacuum. In the plane the Si has r²SCAN's lattice constant (a = 5.444 Å). The film is one small, fully bonded network of about 2.3 g/cm³, which stands in for the glass. It has six N atoms near interface 1 and three near interface 2, but its band edges and permittivity are taken as the pure oxide's. The channel's atoms with one, two and three bonds to O or N number 4, 4 and 2 at interface 1, and 4, 6 and 1 at interface 2. The cell is one of 48 networks that were annealed by switching bonds under a model of springs, with five H atoms on chosen sorts of site. The learned potential PET-MAD relaxed the lowest, and r²SCAN chose among eight for a low energy, a clean gap, a small field in the channel and a usual density. The cell was aged until 47 anneals and pushes with PET-MAD proposed nothing that r²SCAN put 0.01 eV lower. r²SCAN then relaxed its atoms and its period. A real interface has many local structures, and this is only one.", "method": "Plane-wave PAW DFT in our DFT code, with waves that fade out about a cutoff of 510 eV and end at 561, the one k-point (¼, ¼, ¼) and 0.01 eV of Gaussian smearing. The meta-GGA r²SCAN and the screened hybrid HSE06 each relaxed all the atoms, at a fixed lattice. The learned potential PET-MAD, which knows no charge, relaxed 44 starts of the bare defect and 44 with the passivant, and proposed their forms. Rough neutral single points, and then the relaxed states' orbitals, suggested which charges could be stable with the Fermi level between about -1.6 and 2.7 eV on HSE06's scale below. No charge past ±4 was tried, nor past ±2 in a cell that differs from the clean one only by an O atom or an added H. r²SCAN relaxed the likeliest forms, and any that were built by rule, with the charge +2, +1 or 0 when bare and 0, −1 or −2 with the passivant. In each charge that the bare defect or the passivated one held, it also relaxed any new form among the lowest two that another learned potential found from those forms and 32 or more distortions. For the bare and the passivated defect that search had two rounds, whose starts and forms are counted together, repeats included. The second had more and other distortions, and handed up to twice as many forms to r²SCAN. HSE06 relaxed the lowest of them, and further starts. Each charge's lowest state was then solved again with a free spin and a search for lower electronic states. A charge counts only if it stays at the defect, and its periodic images are removed by this study's own solution of Komsa and Pasquarello's model for layered dielectrics. The single points are only of the charges that HSE06 holds. So small a cell can't show a shallow level. A layer's band edges are calculated apart, in the same functional on a k-mesh, and lined up by the potential at its inner atoms. They are the bulk material's, and lack a thin layer's confinement, though a monolayer's are those of the lone sheet. A crystal's have r²SCAN's shift from spin–orbit coupling, which nothing else has, and a glass's lie in the tails of its bands. No energy has vibrations or temperature.", "known_errors": "Against 10 measured activation energies of H₂'s reaction with dangling bonds and of the H's loss, with zero-point terms, HSE06 was 0.35 eV off on average (16% of their size). That missed our marks, but beat predicting no change between like cases. The others' mean misses were: HISS 0.36 eV (17%), r²SCAN 0.39 eV (18%). At the Si and Ge of a channel, its barriers counted from H₂ in the gas were on average 0.33 eV too low (21%), and its energies to free an H atom 0.48 eV too high (18%). Some of the measured barriers count from H₂ dissolved in the oxide, which could move that first error by 0.1 eV (6%) either way. Those are all in Si, SiGe, SiC or SiO₂, and no other material's, passivant's or step's energy was checked. r²SCAN's anharmonic X–H stretches were on average 2.6% from 12 measured ones, some of them on free surfaces. That failed our check, as it did no better between like cases than predicting no change. Against 10 measured levels of dangling bonds at Si and SiC under SiO₂, HSE06 was 0.58 eV off on average (28% of the gap). That failed our check, as it did no better between like cases than predicting no change. On Si its +1/0 levels were on average 0.31 eV too low (28%), and its 0/−1 levels 0.13 eV too high (12%). On SiC those of a C adatom over a second-layer C, which may not be the measured centre, were 2.01 eV too high (62%). Against 46 measured levels of main-group defects in bulk crystals, placed in the middle of such stacks' channels, HSE06 gave a value for 43, and was 0.13 eV off on average (7% of the gap). That missed our marks, but beat predicting no change between like cases. Against 24 measured levels of transition metals placed likewise, HSE06 was 0.18 eV off on average (13% of the gap). That passed our check. Against 9 measured levels in insulators, which are less surely assigned, HSE06 gave a value for 7, and was 0.54 eV off on average (8% of the insulator's calculated gap), mostly too low. That missed our marks, but beat predicting no change between like cases. Against 36 measured valence offsets at insulators, HSE06 was 0.73 eV off on average (36% of their size), mostly too low. That missed our marks, but beat predicting no change between like cases. HSE06's isotropic hyperfine couplings were a median of 22% from 9 measured ones. That missed our marks, but beat predicting no change between like cases. A 4×4 k-mesh moved r²SCAN's formation energies of seven defects by up to 0.03 eV (about 1%) in a stack on Si that is 12 Å wide, and a Si vacancy's by 0.18 eV (about 5%) in one of 11 Å. The search for forms had one round unless the method says two, and it can miss a lower one, above all in a glass. After one round, a harder search put some charge over 0.1 eV lower in r²SCAN in 18 of 70 random defects, by 0.55 eV on average (19% of those formation energies) and up to 1.3. After two, a third round did so in 8 of 50 others, by 0.47 eV on average (23% of those formation energies) and up to 1.0. A state with fewer than two unpaired electrons had our DFT code's light search for lower electronic states, and its standard one lowered none of 180 such states. In 139 defects, VASP's r²SCAN levels on the same structures differed by 0.02 eV on average (0.8% of the first layer's HSE06 gap). In 73 cases drawn at random, a wider search from another seed found a passivated form over 0.1 eV lower in r²SCAN for 21, by up to 3.44 eV (74% of its binding energy). In 69 cases, VASP's r²SCAN binding energy on the same structures differed by 0.03 eV on average (0.5%).", "notes": ["Bare: Other charges were tried only in r²SCAN, which gave none that HSE06 took up. This cell can't show a shallow level.", "With the passivant: Other charges were tried only in r²SCAN, which gave none that HSE06 took up. This cell can't show a shallow level."], "conventions": "Edges, levels and orbitals count from each functional's own valence edge of Si, where that layer comes nearest to the bare defect. A built-in field makes that edge vary with depth, which moves any energy that changes the charge. A binding energy is what it takes to remove the passivant, and a reaction energy is negative where passivation gives energy off. A solid element has its r²SCAN structure, a dense k-mesh, and no spin unless it's Cr, Mn, Fe, Co or Ni. An energy at an edge or at mid-gap has the Fermi level there in Si, and each defect in its lowest held charge. Atoms keep their numbers in the clean stack, added ones follow those, and z runs across the layers. Each near atom is at its periodic image nearest the defect, so a bond may cross the cell's edge. An IAO charge is an atom's charge in our DFT code's intrinsic atomic orbitals.", "band_edges_eV": {"HSE06": {"Si": {"valence": 0.0, "conduction": 1.13}, "amorphous SiO₂": {"valence": -3.81, "conduction": 3.66}}, "HISS": {"Si": {"valence": 0.0, "conduction": 1.41}, "amorphous SiO₂": {"valence": -4.31, "conduction": 4.23}}, "TASK": {"Si": {"valence": 0.0, "conduction": 1.0}, "amorphous SiO₂": {"valence": -3.62, "conduction": 4.88}}, "r²SCAN": {"Si": {"valence": 0.0, "conduction": 0.76}, "amorphous SiO₂": {"valence": -3.22, "conduction": 3.14}}, "G₀W₀ from HSE06, in the bulk crystal, on HSE06's scale, with no like correction to the defect's levels": {"known_error": "G₀W₀'s edges aren't shown to be better than the hybrids'. It has no vertex terms or vibrations, its gap of Si is 1.41 eV, or 26% over the 1.12 measured at room temperature, and a start from r²SCAN made seven crystals' gaps 6 to 15% narrower.", "Si": {"valence": -0.55, "conduction": 0.86}}}, "binding_energy_eV": {"against a free S atom": {"with both in charge 0": {"HSE06": 3.2, "HISS": 3.19, "r²SCAN": 3.41}, "at the valence edge": {"HSE06": 3.2, "HISS": 3.19, "r²SCAN": 3.41}, "at mid-gap": {"HSE06": 3.2, "HISS": 3.19, "r²SCAN": 3.41}, "at the conduction edge": {"HSE06": 3.2, "HISS": 3.19, "r²SCAN": 3.41}}}, "reaction_energy_at_mid-gap_eV": {"exchanging atoms with orthorhombic S₈": {"HSE06": -0.36, "HISS": -0.49, "r²SCAN": -0.46}, "from H₂S, giving off H₂": {"HSE06": 0.07, "HISS": 0.0, "r²SCAN": -0.18}}, "effect on the gap of Si": {"bare, it is neutral across the gap; with the passivant, it is neutral across the gap": ["HSE06", "HISS", "r²SCAN"]}, "lowest_held_charges_as_the_Fermi_level_rises_through_that_gap": {"bare": {"HSE06": ["0"], "HISS": ["0"], "TASK": ["0"], "r²SCAN": ["0"]}, "passivated": {"HSE06": ["0"], "HISS": ["0"], "r²SCAN": ["0"]}}, "charge_transition_levels_eV": {"bare": "No deep level was found.", "passivated": "No deep level was found."}, "agreement_of_the_functionals": {"spread_of_the_binding_energy_at_mid-gap": "0.22 eV, or 7% of HSE06's binding energy", "all_give_the_reaction_with_the_elements_one_sign": true, "all_give_one_effect_on_the_gap": true}, "bare_at_mid-gap_in_HSE06": [{"charge": "0", "net_spin_moment_mu_B": 0, "atoms": [{"atom": "Si128", "bonds_angstrom": {"N142": 1.764, "Si117": 2.351, "Si112": 2.376, "Si129": 2.515}, "bond_angles_degrees": [102.6, 103.7, 104.7, 107.9, 115.4, 120.9], "iao_charge": 0.41, "iao_charge_in_the_clean_stack": 0.41}, {"atom": "Si129", "bonds_angstrom": {"O240": 1.678, "Si118": 2.355, "Si119": 2.355, "Si128": 2.515}, "bond_angles_degrees": [103.4, 105.1, 108.6, 108.7, 109.7, 120.7], "iao_charge": 0.53, "iao_charge_in_the_clean_stack": 0.53}], "distances_across_the_defect_angstrom": {"Si128–Si129": 2.51}, "largest_move_of_a_host_atom_angstrom": {"within 5 Å": 0.0, "beyond": 0.0}, "included_correction_for_periodic_images_eV": 0.0}], "passivated_in_HSE06": [{"charge": "0", "net_spin_moment_mu_B": 0, "atoms": [{"atom": "S263", "bonds_angstrom": {"Si129": 2.12, "Si128": 2.158}, "bond_angles_degrees": [110.2], "iao_charge": -0.4}, {"atom": "Si128", "bonds_angstrom": {"N142": 1.75, "S263": 2.158, "Si117": 2.344, "Si112": 2.359}, "bond_angles_degrees": [84.7, 96.5, 104.4, 110.5, 126.2, 135.4], "iao_charge": 0.61, "iao_charge_in_the_clean_stack": 0.41}, {"atom": "Si129", "bonds_angstrom": {"O240": 1.664, "S263": 2.12, "Si119": 2.341, "Si118": 2.353}, "bond_angles_degrees": [84.8, 99.7, 106.9, 112.0, 125.1, 128.3], "iao_charge": 0.72, "iao_charge_in_the_clean_stack": 0.53}], "distances_across_the_defect_angstrom": {"Si128–Si129": 3.51}, "new_bonds_angstrom": {"Si128–S263": 2.16, "Si129–S263": 2.12}, "broken_bonds_angstrom": {"Si128–Si129": 3.51}, "largest_move_of_a_host_atom_angstrom": {"within 5 Å": 0.55, "beyond": 0.11}, "included_correction_for_periodic_images_eV": 0.0, "near_atoms_angstrom": {"S263": [0.6, 0.2, 0.52], "Si129": [-0.82, 1.57, -0.26], "Si128": [0.22, -1.78, -0.25], "N142": [-0.16, -2.52, 1.29], "O240": [-1.43, 2.18, 1.16], "O228": [-1.85, -0.27, 2.18], "Si119": [0.98, 2.37, -1.54], "Si112": [2.18, -1.43, -1.51], "Si157": [-1.6, -1.91, 2.09], "Si118": [-2.66, 1.0, -1.61], "Si110": [1.54, 0.46, -2.86], "Si117": [-1.55, -2.4, -1.65], "Si174": [-1.78, 1.34, 2.52], "O252": [3.58, 1.05, 0.19], "Si121": [3.01, 2.51, -0.31], "Si160": [1.12, -3.1, 2.29], "Si123": [3.98, -0.48, -0.27], "O210": [1.23, -1.91, 3.4], "H132": [0.81, -4.12, -0.11], "N138": [-2.92, -2.76, 1.38], "O195": [2.52, -3.16, 1.46]}}], "higher_forms_with_the_passivant": {"charge 0": {"r²SCAN": [{"eV_higher": 0.82, "net_spin_moment_mu_B": 0, "new_bonds_angstrom": {"Si119–S263": 2.13, "Si129–S263": 2.1}, "broken_bonds_angstrom": {"Si119–Si129": 3.31}}]}}, "charges_tried_and_not_held_with_the_passivant": {"r²SCAN": {"−1": "an electron lay in the stack's own empty states, wholly or in part", "−2": "an electron lay in the stack's own empty states, wholly or in part"}}, "run_times": ["r²SCAN relaxation in our DFT code, 15 runs (262 to 263 atoms): 54 to 503 s each on 16 vCPUs (AMD EPYC, Intel Xeon).", "search of the defect's forms with the learned potential PET-MAD, 4 runs (262 to 263 atoms): 255 to 483 s each on 16 vCPUs (AMD EPYC, Intel Xeon).", "r²SCAN single point with a search for lower states in our DFT code, 3 runs (262 to 263 atoms): 113 to 238 s each on 16 vCPUs (AMD EPYC).", "r²SCAN rough single points on the proposed forms in our DFT code, 5 runs (262 to 263 atoms): 38 to 278 s each on 16 vCPUs (AMD EPYC, Intel Xeon).", "relaxations with a learned potential, and not DFT, 4 runs (262 to 263 atoms): 5 to 13 s each on one shared H100.", "HSE06 relaxation in our DFT code, 2 runs (262 atoms): 13 to 19 s each on one H200.", "HSE06 single point with a search for lower states in our DFT code, 2 runs (262 atoms): 33 to 37 s each on one H200.", "HISS single point with a search for lower states in our DFT code, 2 runs (262 atoms): 49 to 62 s each on one H200.", "TASK single point with a search for lower states in our DFT code, 2 runs (262 atoms): 124 to 135 s each on 16 vCPUs (AMD EPYC).", "HSE06 relaxation in our DFT code (263 atoms): 299 s on 16 vCPUs (AMD EPYC).", "HSE06 single point with a search for lower states in our DFT code (263 atoms): 623 s on 32 vCPUs (AMD EPYC).", "HISS single point with a search for lower states in our DFT code (263 atoms): 51 s on one H100."]}